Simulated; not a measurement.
{"formula": "Sc5In", "space_group": "Cmmm", "property": "plasma frequency and Fermi velocity", "method": {"name": "r²SCAN", "program": "The DFT code and BoltzTraP2 26.3.1", "known_error": "In our tests on 28 metals, its plasma frequencies missed the measured ones by 13% in the median and were mostly too high, most of all in the magnets Fe and FeSn, at 1.7 and 2.6 times the measured."}, "notes": ["BoltzTraP2 interpolated the bands from 898 irreducible k-points. The sums over the Fermi surface are at 300 K, without spin–orbit coupling. The plasma frequency is Drude's, unscreened. All electrons are taken to have one mean free path λ, which isn't calculated. Correlations that make electrons heavier are left out.", "These are the figures of the magnetic order that is given, and can change much with that order."], "caution": "The crystal's structure or ground state is in some doubt; see the notes after the results.", "structure": {"cell": {"a": 4.555, "b": 14.014, "c": 4.485}, "sites": [["Sc", "2a", 0, 0, 0], ["Sc", "4i", 0, 0.3324, 0], ["Sc", "4j", 0, 0.161, 0.5], ["In", "2c", 0.5, 0, 0.5]], "relaxed_in": "r²SCAN", "starting_structure": "a calculated one from the Alexandria database"}, "values": {"plasma_frequency_eV": 1.43, "rms_fermi_velocity_1e5_m_per_s": 1.86, "resistivity_times_mean_free_path_1e-16_ohm_m2": 48.4, "lowest_plasma_frequency_eV": 1.23, "highest_plasma_frequency_eV": 1.56, "resistivity_times_mean_free_path_along_best_axis_1e-16_ohm_m2": 43.8, "resistivity_times_mean_free_path_along_worst_axis_1e-16_ohm_m2": 59.3}, "ground_state": {"method": "r²SCAN", "program": "dft", "energy_above_hull_meV_per_atom": 43, "magnetic_order": "antiferromagnetic"}, "notes_on_the_results": {"notes": ["The plasma frequency is 1.56 eV along a, 1.48 along c and 1.23 along b, with a root mean square of 1.43. On their own k-mesh, these sums have 0.54 states per eV and atom at the Fermi level.", "The resistivity times λ is 43.8 × 10⁻¹⁶ Ω m² along c, 44.9 along a and 59.3 along b, with a harmonic mean of 48.4.", "The remaining notes are on the crystal's structure and ground state.", "DFT often gives a metal weak moments that the real one lacks, so this one's may not be real.", "In its magnetic order, a distortion shifts atoms by up to 0.03 Å, which is averaged out in the structure that is given."]}, "run_times": {"this_property": ["r²SCAN single point with band energies, 7 runs (12 atoms, 324 k-points, spin-polarised): from 35 s (bands at 56 k-points) to 2.6 min (bands at 898 k-points) on 16 vCPUs (AMD EPYC), summing to 10 min.", "BoltzTraP2, band interpolation and Boltzmann transport, 4 runs (12 atoms, 20 bands): from 4 s (56 irreducible k-points) to 9 s (898 irreducible k-points) on 4 vCPUs (AMD EPYC), summing to 23 s.", "Together these used 2.8 vCPU-hours."]}}